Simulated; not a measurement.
{"formula": "UCo5", "space_group": "R-3m", "property": "orbital make-up of the electronic states", "method": {"name": "r²SCAN, with Löwdin's projections of the states", "program": "our DFT code", "known_error": "In our tests on 61 crystals, our DFT code and VASP agreed within 0.05 eV on a centre and 1 point on a share nine times in ten, but another choice of orbitals often changes a share by 10 to 60% of itself, and typically moves a centre by 0.1 eV, or by 0.3 for an early metal's d and 0.7 for a metal's p."}, "notes": ["Our DFT code projects the states on free atoms' orbitals, made orthogonal by Löwdin's method, and our own script averages over energy, so counts and shares are approximate.", "A shell's centre is the mean energy of the middle 80% of its filled states, over all its element's atoms, and its marks are the means around their 10% and 90% points. Its count includes its share of the bonds, so a formally empty shell has one too.", "Energies are from the Fermi level, and states are counted down to −12 eV, or −17 for U 6d. A shell may have gaps between its marks, so its centre is a mean and needn't be a level. Weight in a distant band can pull a mark far out, and the centre too.", "In reality the 5f states of U are much changed by spin–orbit coupling and by correlation, which are left out, so their figures are only a rough guide.", "Densities of states are of both spins, and are converged to about 5%, except beside narrow peaks and in dips. Those at the Fermi level are averaged over about 0.1 eV, so beside a steep edge they take in its tail.", "The rest of the states lies in shells that aren't named, such as most elements' outer s, or in no orbital, as between the atoms. Most metals' empty p shells aren't projected on, so their neighbours' counts and shares take in part of that weight.", "The d shell of U is wide enough to take in part of the neighbours' states, so its weight in the filled states and at the Fermi level can be too high.", "The remaining notes are on the crystal's structure and ground state.", "r²SCAN puts the magnetic metals Cr, Fe and Co too low in energy beside many of their compounds, so one that has been made can seem unstable, most of all where that element is among its competing phases.", "A partly filled 5f shell has several states in r²SCAN, and a calculation can end in one that is up to 0.1 eV per atom above the lowest, with another gap and another ranking of the magnetic orders. In our tests, r²SCAN's volumes for metals with moments on uranium ran from 4% too small to 7% too large.", "DFT can miss strong correlation in the 5f bands of uranium, so the real states at the Fermi level may be quite different.", "r²SCAN can give a metal moments that are too large, or that the real one lacks, and can choose the wrong order."], "caution": "The crystal's structure or ground state is in some doubt; see the notes after the results.", "structure": {"cell": {"a": 4.747, "c": 36.324}, "sites": [["U", "3a", 0, 0, 0], ["U", "6c", 0, 0, 0.1006], ["Co", "6c", 0, 0, 0.2207], ["Co", "6c", 0, 0, 0.3337], ["Co", "6c", 0, 0, 0.4656], ["Co", "9d", 0.5, 0, 0.5], ["Co", "18h", 0.1647, 0.8353, 0.3902]], "relaxed_in": "r²SCAN", "starting_structure": "a calculated one from the Materials Project"}, "values": {"filled_shells": {"U 6d": {"electrons_per_atom": 3.5, "centre_eV": -3.36, "lower_mark_eV": -5.5, "upper_mark_eV": -1.0}, "U 5f": {"electrons_per_atom": 2.9, "centre_eV": -1.22, "lower_mark_eV": -3.1, "upper_mark_eV": -0.2}, "Co 3d": {"electrons_per_atom": 7.7, "centre_eV": -2.63, "lower_mark_eV": -4.5, "upper_mark_eV": -0.9}}, "states_at_the_fermi_level_per_eV_per_atom": 0.85, "mean_states_per_eV_per_atom_in_ranges_from_the_fermi_level": {"−1.5 to 0 eV": 1.22, "−0.3 to 0 eV": 1.06, "0 to 0.3 eV": 0.87, "0 to 1.5 eV": 1.49}, "shares_at_the_fermi_level_percent": {"Co 3d": 68, "U 5f": 16, "U 6d": 6, "the rest": 9}, "states_at_the_fermi_level_per_eV_per_atom_of_its_element": {"U 6d": 0.33, "U 5f": 0.79, "Co 3d": 0.7}}, "ground_state": {"method": "r²SCAN", "program": "our DFT code", "energy_above_hull_meV_per_atom": 35, "magnetic_order": "ferrimagnetic"}, "notes_on_the_results": {"notes": ["Within 1.5 eV of the Fermi level the density of states, per eV and atom and averaged over about 0.1 eV, is highest (2.12) at +1.00 eV. Within 1.5 eV of the Fermi level it is lowest (0.78) at +0.30 eV.", "The remaining notes are on the crystal's structure and ground state.", "Learned potentials relaxed some other structures of this formula and put them higher, and DFT didn't calculate them, so one may still be lower.", "The ground state's moments on uranium are the spins alone, without the orbital moments that spin–orbit coupling brings. The real moments on uranium, and their order, may be quite different, and in many such metals they vanish."]}, "run_times": {"this_property": ["Our DFT code, r²SCAN single point with density of states (18 atoms, 9×9×9 k-mesh, 16×16×16 k-mesh for the density of states, spin-polarised): 11 min on 16 vCPUs (AMD EPYC)."]}}